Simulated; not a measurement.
{"film": "amorphous Ga–Zn oxide (Ga:Zn = 2:1)", "defect": "one added H", "method": "Plane-wave PAW DFT in VASP 6.6.1, with the potentials In_d, Ga_d_GW, Zn, O and H, at 450 eV, in a periodic amorphous cell of about 72 metal atoms, made self-consistent at the one k-point (¼, ¼, ¼). Each run begins with a rough one in PBEsol, which in a charged cell gives a BRMIX warning, as it starts from neutral atoms. Every run is a single point at a structure that r²SCAN relaxed in our DFT code, in a cell that a learned potential had quenched. A defect's structure is a minimum from a search about one site. It needn't be the lowest there, nor its charge the stable one. The cell has one defect for about 100 O, and a uniform background cancels any charge. Its O are matched to the perfect film's by the least movement, which also names any vacant site, and a distance from the defect is from the nearest of that site and its H. r²SCAN and LAK are meta-GGAs, and HSE06 is a screened hybrid. A shift is a core electron's binding energy, as XPS sees it, less its element's mean in the perfect cell. An initial-state shift has no hole, and is that of the depth of r²SCAN's 1s level, for the metals too. A shift with the hole comes from the cost in total energy of taking an electron from one atom's O 1s, In 3d, Ga 2p or Zn 2p shell and out of the cell, while the valence electrons relax, without spin, and the atoms and the other core electrons are held. That cost less the 1s level's depth is set against its mean over eight O, or two atoms of that metal, drawn at random from the perfect cell, and the difference is added to the initial-state shift. A defect's cell is aligned with the perfect one on the levels of the half of the atoms that lie furthest from the defect. The atoms described are any hydroxyl's O, the nearest metal to any H on metal and, where electrons are trapped, the nearby metal or pair of metals whose spheres gain most s electrons in r²SCAN. Beside an H, those must also match the metals that hold the electrons in our DFT code. If that leaves no O or no metal, the most changed one is added, which is that within 4 Å whose 1s level the defect moves most, up or down. In, Ga and Zn count as bonded to O within 2.65, 2.35 and 2.5 Å, and to H within 2.45, 2.2 and 2.25, and H to O within 1.3.", "film's_making": "The film is modelled by 8 cubic, periodic and stoichiometric cells of 168 atoms, with no surface and no hydrogen of their own. A learned potential cooled each from a melt, at 10 K/ps from 1,900 to 700 K, at no pressure. r²SCAN relaxed the cells to zero pressure, though a cube keeps a shear stress of about 1 GPa, and aged them: it put a vacancy (neutral, and +2) or a proton at each O, or a hydride beside each metal atom, relaxed, undid that and relaxed again, and kept any form that was over 0.04 eV lower with no O–O or metal–metal bond. A wider search can still find lower ones. A sputtered or ALD film isn't made so, and its structure may differ.", "known_errors": "An initial-state shift can have the wrong sign beside a defect: in our first 450 or so defects, r²SCAN's hole added 0.4 to 1.0 eV at a hydroxyl, and took 0.3 to 1.0 eV from a metal with trapped electrons, 0.2 ± 0.1 from a hydride's metal and 0.1 ± 0.2 from an O beside a vacancy. Beside a charged defect that was alone, with no free carriers, the shifts would be roughly 0.2 eV higher for each positive charge and lower for each negative one, which can be 100% of them, and that isn't added. The few drawn atoms leave the zero of the shifts with a hole unsure by about 0.04 eV, or 8% of a shift of 0.5 eV. In five defects' cells, a cutoff of 600 eV or four k-points moved r²SCAN's shifts by at most 0.01 eV, or 2% of their mean size. Between gases, such shifts were within about 5% of those of PySCF with all electrons, though each metal had only two or three gases. No larger cell was tried, and no second code has repeated a film.", "lab_check": "Against hydroxyls' measured O 1s shifts in eight crystalline hydroxides and oxyhydroxides, r²SCAN's were 14% (0.16 eV) off on average, mostly too small, which passes our bar of 25%. LAK's and HSE06's were 12% off. In amorphous InGaZnO₄, ZnGa₂O₄ and ZnAl₂O₄, seven separations of O 1s from a metal's line, less the same in that metal's own oxide, were 92% (0.23 eV) off in r²SCAN, which misses that bar, though the sources themselves scatter by 0.1 to 0.3 eV. The shifts of metal–metal bonds in GaSe and InSe had the right sign and were 33% too small, but are too few for a test. No shift at a vacancy or a hydride was checked.", "series": "XPS shifts: added H atoms in amorphous Ga–Zn oxide (Ga:Zn = 2:1)", "cell": {"name": "cell 5, site 118", "atoms_with_no_defect": "Ga48 Zn24 O96", "side_Å": 12.79, "film's_density_g/cm³": 5.08}, "charge": "−1", "hydrogen_is": "H on metal", "atoms_within_4_Å_of_the_defect_or_described_below,_by_their_numbers_in_this_cell,_xyz_in_Å": "H 168: 0.00 0.00 0.00; Ga 33: -0.74 -0.84 -1.07; Zn 61: -1.34 1.87 0.55; Ga 3: 1.60 1.89 -0.16; O 99: -2.35 0.30 0.92; O 74: 0.22 -0.20 2.65; O 149: 0.31 2.45 1.23; O 118: 0.11 -0.72 -2.76; Ga 32: -1.55 -0.52 2.37; O 106: 0.44 2.46 -1.55; O 83: -0.84 -2.71 -0.80; O 84: 2.41 1.10 1.29; O 157: 2.42 0.81 -1.48; O 148: 1.97 -2.12 -0.76; O 96: -2.27 -0.33 -1.99; Ga 27: 1.21 1.32 2.73; Ga 19: 3.21 -0.85 -1.27; O 75: -2.34 2.58 -0.83; Zn 54: 0.79 1.33 -3.25; O 161: -1.80 -2.32 2.14; Ga 4: 2.18 -2.78 0.93; O 105: 2.47 -1.69 2.42; Zn 71: 0.87 -3.25 -1.95", "about_this_form": ["This form came from a search for H on metal, which usually isn't the lowest at this charge: in r²SCAN a hydroxyl beside a metal–metal bond is often lower."], "atoms": [{"line": "O 1s of atom 74", "is": "the most changed O within 4 Å", "neighbours_(and_how_many_O_each_metal_has)": "Ga at 1.82 Å (5 O), Ga at 1.82 Å (4 O), Zn at 1.98 Å (4 O)", "from_the_defect_Å": 2.67, "in_the_perfect_film": "Ga at 1.85 Å (4 O), Ga at 1.88 Å (5 O), Zn at 2.12 Å (4 O), Zn at 2.27 Å (4 O)", "moved_from_there_Å": 0.8, "initial-state_shift_in_r²SCAN_eV": -0.3, "of_which_the_change_from_the_perfect_film_eV": -0.66, "shift_with_the_hole_eV": {"r²SCAN": -0.2, "LAK": -0.21, "HSE06": -0.2}}, {"line": "Ga 2p of atom 33", "is": "the nearest metal to an H on metal", "neighbours": "O at 1.86, 1.90 and 1.90 Å; H at 1.55 Å; nearest metal Ga at 2.77 Å", "from_the_defect_Å": 1.55, "in_the_perfect_film": "O at 1.80, 1.85, 1.86 and 1.88 Å; nearest metal Ga at 2.72 Å", "moved_from_there_Å": 0.13, "initial-state_shift_in_r²SCAN_eV": 0.12, "of_which_the_change_from_the_perfect_film_eV": 0.22, "shift_with_the_hole_eV": {"r²SCAN": -0.07, "LAK": -0.06, "HSE06": -0.1}}], "other_atoms_within_4_Å": {"columns": "the atom (and its neighbours), its distance from the defect in Å, its initial-state shift in r²SCAN, and the change in that from the perfect film, in eV", "rows": ["Zn 61 (3 O, was 4 O) 2.36 0.68 0.54", "Ga 3 (5 O) 2.49 -0.11 0.13", "O 99 (Ga2Zn) 2.54 0.03 -0.16", "O 149 (Ga2Zn2) 2.76 0.49 0.37", "O 118 (Ga2Zn2) 2.86 -0.26 -0.12", "Ga 32 (4 O) 2.88 -0.49 -0.57", "O 106 (Ga3Zn) 2.94 -0.15 0.07", "O 83 (Ga3Zn) 2.95 0.26 0.04", "O 84 (Ga3) 2.95 -0.18 -0.05", "O 157 (Ga2Zn2) 2.95 -0.29 0.10", "O 148 (Ga2Zn) 2.99 0.15 0.09", "O 96 (Ga3) 3.04 -0.31 0.07", "Ga 27 (5 O) 3.26 0.20 -0.05", "Ga 19 (4 O) 3.56 -0.28 0.09", "O 75 (Ga2Zn) 3.58 -0.30 -0.09", "Zn 54 (6 O) 3.60 -0.27 0.12", "O 161 (Ga3) 3.63 0.01 -0.28", "Ga 4 (4 O) 3.65 -0.05 0.06", "O 105 (Ga3Zn, was Ga2Zn) 3.85 0.19 0.03", "Zn 71 (4 O) 3.89 0.11 0.15"]}, "initial-state_shifts_in_r²SCAN_of_the_cell's_96_O": {"mean_change_from_the_perfect_film_of_the_13_within_4_Å_eV": -0.05, "greatest_eV": {"here": 0.9, "at_the_same_sites_in_the_perfect_film": 0.9}, "number_over_+0.8_eV": {"here": 1, "at_the_same_sites_in_the_perfect_film": 1}}, "rough_addition_to_the_shifts_beside_the_defect_if_it_were_alone,_with_no_background_or_free_carriers,_as_a_point_charge_in_the_film's_calculated_static_permittivity_eV": -0.25, "mean_seconds_for_one_hole_on_16_vCPUs,_with_the_last_two_starting_from_r²SCAN's_orbitals": {"the start in PBEsol": 208, "r²SCAN": 275, "LAK": 263, "HSE06": 2444}, "run_times": ["r²SCAN ground state, with core levels and field gradients, in VASP, 2 runs (168 to 169 atoms): 681 to 718 s each on 16 vCPUs (AMD EPYC).", "single points with a core hole in r²SCAN, then LAK, then HSE06, in VASP, 2 runs (169 atoms): 2,896 to 3,490 s each on 16 vCPUs (AMD EPYC, Intel Xeon).", "LAK ground state, with core levels and field gradients, in VASP (169 atoms): 594 s on 16 vCPUs (AMD EPYC).", "HSE06 ground state, with core levels and field gradients, in VASP (169 atoms): 3,604 s on 16 vCPUs (AMD EPYC)."]}